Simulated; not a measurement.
{"formula": "CuNbO3", "space_group": "Pnma", "property": "electric field gradients and quadrupole couplings", "method": {"name": "r²SCAN", "program": "dft", "known_error": "In our tests on 74 crystals, 83 quadrupole couplings of various elements lay typically 10% from the measured ones, and within 25% four times in five, though small ones can be far off."}, "notes": ["The gradients are for atoms at rest. Vzz is the tensor's principal value of largest size. A coupling is the size of eQVzz/h, for the isotope's tabulated quadrupole moment Q (Stone, IAEA, INDC(NDS)-0833, 2021). A site's number counts its element's sites in the structure's order.", "The remaining notes are on the crystal's structure and ground state.", "r²SCAN binds monovalent Cu in oxides too weakly against divalent Cu and the metal, by about 0.1 eV for each Cu atom in our test against measurement. So it makes Cu₂O unstable against CuO and Cu, though the real one is stable.", "r²SCAN puts Cu's and Ag's filled d levels too high, so such a compound's gap is typically 0.8 to 1.5 eV too narrow, and can close."], "caution": "Some of these results are doubtful; see the notes after them.", "structure": {"cell": {"a": 5.629, "b": 7.718, "c": 5.175}, "sites": [["Cu", "4c", 0.0742, 0.25, 0.4806], ["Nb", "4a", 0, 0, 0], ["O", "4c", 0.0211, 0.25, 0.1104], ["O", "8d", 0.2004, 0.0559, 0.6935]], "relaxed_in": "r²SCAN", "starting_structure": "a calculated one from the Open Quantum Materials Database"}, "values": {"sites": {"Cu": {"Vzz_1e21_V_per_m2": 6.32, "asymmetry": 0.84, "Vzz_axis": "at 72° to its shortest bond (to O)", "isotope": "63Cu", "quadrupole_coupling_size_MHz": 33.6, "highest_NQR_line_MHz": 18.7}, "Nb": {"Vzz_1e21_V_per_m2": -3.17, "asymmetry": 0.62, "isotope": "93Nb", "quadrupole_coupling_size_MHz": 24.5, "highest_NQR_line_MHz": 3.96}, "O1": {"Vzz_1e21_V_per_m2": -2.49, "asymmetry": 0.95, "isotope": "17O", "quadrupole_coupling_size_MHz": 1.54, "highest_NQR_line_MHz": 0.41}, "O2": {"Vzz_1e21_V_per_m2": -2.54, "asymmetry": 0.94, "isotope": "17O", "quadrupole_coupling_size_MHz": 1.57, "highest_NQR_line_MHz": 0.419}}}, "ground_state": {"method": "r²SCAN", "program": "dft", "energy_above_hull_meV_per_atom": 97, "magnetic_order": "none"}, "notes_on_the_results": {"notes": ["By Löwdin's projections, Cu's d orbitals hold 9.70 electrons, and dxy + dx²−y² − (dxz + dyz)/2 − dz² is −0.10, with z along the axis of Vzz. These counts move charge from anions to cations, so they compare only between sites with like neighbours, and to about 0.03 electron. A positive imbalance makes Vzz more positive, but uneven p orbitals, which aren't counted, often outweigh it.", "Where the asymmetry is near 1, Vzz's sign and axis say little.", "The remaining notes are on the crystal's structure and ground state.", "Another structure of this formula, a measured one (COD 1530352) in space group C2/m, lies 65 meV per atom below the crystal."]}, "run_times": {"this_property": ["r²SCAN single point with electric field gradients (20 atoms, 180 k-points): 22 s on 4 vCPUs (AMD EPYC).", "r²SCAN single point (20 atoms, 180 k-points): 36 s on 4 vCPUs (AMD EPYC).", "Together these used 3.9 vCPU-minutes."]}}